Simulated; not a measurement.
{"formula": "Rb2LiRuCl6", "space_group": "P-3m1", "property": "band gap", "method": {"name": "HSE06, without phonons or spin–orbit coupling", "program": "dft", "known_error": "In our one test on a magnet of a 4d or 5d metal HSE06's gap was about 2 eV wider than the measured one, and in 44 magnetic insulators of 3d metals it missed by 0.7 eV on average."}, "notes": ["Whether the gap is direct is judged in the zone of the magnetic cell, which is twice as large as the crystal's primitive cell and folds its bands.", "An atomic sphere holds only a third to three quarters of a 4d or 5d ion's spin.", "The remaining notes are on the crystal's structure and ground state.", "r²SCAN+rVV10 can choose the wrong magnetic order, or give one to a crystal that really has none."], "caution": "The crystal's structure or ground state is in some doubt; see the notes after the results.", "values": {"band_gap_eV": 2.05, "gap_type": "indirect, but nearly direct", "least_direct_gap_eV": 2.07, "sizes_of_the_largest_moments_within_atomic_spheres_μB": {"Ru": 0.77}}, "structure": {"cell": {"a": 6.907, "c": 5.912}, "sites": [["Rb", "2d", "1/3", "2/3", 0.2604], ["Li", "1a", 0, 0, 0], ["Ru", "1b", 0, 0, 0.5], ["Cl", "6i", 0.1616, 0.8384, 0.7337]], "relaxed_in": "r²SCAN+rVV10", "starting_structure": "a calculated one from the Materials Project"}, "ground_state": {"method": "r²SCAN+rVV10", "program": "dft", "energy_above_hull_meV_per_atom": 0, "band_gap_eV": 0.56, "magnetic_order": "antiferromagnetic", "kind_of_order_is_decided_in_this_method": false}, "notes_on_the_results": {"notes": ["The remaining notes are on the crystal's structure and ground state.", "The magnetic order is undecided, since the lowest states are too close to rank with confidence.", "In its magnetic order, a distortion strains the crystal by up to 0.9% and shifts atoms by up to 0.04 Å, which is averaged out in the structure that is given.", "The ground state leaves out spin–orbit coupling, which is strong on Ru, and can change or remove the moments, and with them the order and any gap."]}, "run_times": {"this_property": ["HSE06 single point with band energies (20 atoms, 18 k-points, bands at 4 k-points, spin-polarised): 66 s on 16 vCPUs (Intel Xeon)."]}}